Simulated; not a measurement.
{"material": "A free film of polar orthorhombic (Pca2₁) HfO2 with (100) faces, 6 layers of cations thick, at its crystal's own lattice, with 2 × (O added as a peroxide) on each face of the cell", "series": ["A free film of polar orthorhombic (Pca2₁) HfO2 with (100) faces, 6 layers of cations thick, at its crystal's own lattice, with both faces ended alike. What changes is the ending.", "A free film of HfO2 with faces that come from the fluorite cube's {100}, 6 layers of cations thick, at its crystal's own lattice, with 2 × (O added as a peroxide) on each face of the cell. What changes is the phase and its face.", "A free film of polar orthorhombic (Pca2₁) HfO2 with (100) faces, 6 layers of cations thick, at its crystal's own lattice, with n × (O added as a peroxide) on each face of the cell. What changes is the number n.", "A free film of a compound in the phase polar orthorhombic (Pca2₁) with (100) faces, 6 layers of cations thick, at its crystal's own lattice, with 2 × (O added as a peroxide) on each face of the cell. What changes is the compound."], "method": "Plane-wave PAW DFT in VASP 6.6.1, with static nuclei and a 600 eV cutoff, on a neutral periodic film of Hf12O28 with 14 Å of vacuum and a dipole correction. It was cut from the crystal's r²SCAN+rVV10 structure (indexed on a cell of 5.225, 5.015 and 5.038 Å at 90.0°, 90.0° and 90.0°), with a face of 5.015 × 5.038 Å at 90.0°. Energies are on a 2×2 k-mesh that is shifted off Γ. Levels are on a 2×2 one with Γ, which can miss a band's edge, and so are HSE06's energies, as differences from r²SCAN+rVV10's. One-shot HSE06 is HSE06's energy and levels on r²SCAN+rVV10's orbitals, without self-consistency. There is no vibrational energy, substrate or electrode. The learned potential PET-MAD, with an electrostatic term of ours, relaxed 399 arrangements of a face on 1 cut of the crystal, with the inside held, and then 44 whole films. With its steps, r²SCAN+rVV10 relaxed 3 structures, and this is the lowest that keeps the phase. The others ended +0.11 and +0.17 eV from it. No larger cell was searched, and no other phase unless the film fell into it. Every atom was free, with no symmetry. The other functionals' values are single points on that structure and on its crystal's. By our own marks, a film keeps its phase if at most a twentieth of its middle layers' bonds break, as few are new, and as vectors they lie within 0.35 Å of the crystal's on average. A bond that moves by over 1.2 Å counts as broken.", "known_errors": ["We have no measured energy for this sort of ending.", "The crystals' ionisation energies in HSE06, one-shot or self-consistent, against 9 from photoemission on oxides and GaN: 7% off on average (our mark is 10%), and 3 are too large in size; the changes between them are 71% off (mark 50%), and 24 of 27 go the right way. This missed our marks.", "A search with twice the effort, from another seed, found a lower form, by over 0.02 J/m², in 3 of 34 films with an ending or moved ions that keep their phase. The largest gain was 0.09 J/m², or 8% of their mean surface energy.", "The records give the forms so found, but a film with no such start may have missed as much.", "In PBEsol, Quantum ESPRESSO's energies for each area differ from VASP's by 1.1% on average, in 82 of our bare films.", "On average over the 348 of our bare HfO2 films that had both, one-shot HSE06 differs from self-consistent HSE06 by 0.3% in the energy for each area, +0.05 eV (+0.6%) in the ionisation energy and +0.13 eV (+2.5%) in the gap.", "Another code, our DFT code, with its own PAW files, puts the polar, antipolar and tetragonal crystals' r²SCAN+rVV10 energies over the monoclinic's within 2.1 meV per cation of VASP's, and within 3.5%."], "doubts": ["Some of these results are doubtful; see the notes after them."], "thickness_at_the_crystal's_density_nm": 1.57, "r²SCAN+rVV10_phase": "Of the 42 bonds that its middle has as cut, it has broken 0, and it has made 0 new. As vectors they lie 0.08 Å from the crystal's. The coordination there is 6.7. So it keeps its phase.", "energies": {"about": "The film's energy over that of its crystal and the gases, for the area of its two faces, so it's their mean. The cell takes up 2 O2, as free molecules at 0 K.", "surface_energy_J_per_m2": {"r²SCAN+rVV10": 2.375, "r²SCAN": 2.233, "PBEsol": 1.955, "LDA": 1.845, "one-shot HSE06": 2.239, "HSE06": 2.227, "spread_as_percent_of_the_main_value": 22}, "the_compound's_usual_phase": "monoclinic (P2₁/c)", "the_film's_energy_over_that_phase's_crystal_and_the_gases_meV_per_cation": {"r²SCAN+rVV10": 669.0, "r²SCAN": 648.5, "PBEsol": 573.8, "LDA": 533.4, "one-shot HSE06": 660.3, "HSE06": 657.8}, "its_own_crystal's_part_of_that_meV_per_cation": {"r²SCAN+rVV10": 44.8, "r²SCAN": 61.7, "PBEsol": 60.0, "LDA": 48.6, "one-shot HSE06": 71.9, "HSE06": 72.4}, "coverage": "7.92 × (O added as a peroxide) per nm²", "energy_of_the_change_from_the_bare_film_eV": {"for": "each (O added as a peroxide)", "r²SCAN+rVV10": 0.306, "r²SCAN": 0.419, "PBEsol": 0.254, "LDA": -0.053, "one-shot HSE06": 0.558, "HSE06": 0.554, "methods_agree_on_the_sign": "no"}}, "r²SCAN+rVV10_stress": {"about": "The film's stress beyond its crystal's, as the mean of its two faces. It's positive where a face would shrink, and x is along the cell's first axis.", "surface_stress_N_per_m": {"xx": -1.4, "yy": -1.75, "xy": -2.79}}, "r²SCAN+rVV10_polarisation": {"cations'_mean_shift_against_the_anions_along_x_y_and_the_normal_A": {"in_the_crystal": [0.0, -0.287, 0.0], "in_the_film's_middle": [0.006, -0.26, 0.0]}, "about_that_shift": "The film's is the crystal's, plus the mean change in each middle cation's offset from the centre of the 8 anions that are its nearest in the unstrained crystal.", "that_shift_in_the_middle_along_the_crystal's_as_percent_of_it": 91}, "levels_eV": {"the_top's_vacuum_over_the_bottom's": {"r²SCAN+rVV10": 0.0, "r²SCAN": 0.0, "PBEsol": 0.0, "LDA": 0.0, "HSE06": 0.0}, "about_the_edges": "Against the vacuum beside each face. The film's own edges are its last filled and first empty levels, wherever in the film they lie. The crystal's edges are those of the bulk, placed by the mean potential at the middle layers' cations, so they leave out surface states and confinement.", "the_film's_own_edges": {"r²SCAN+rVV10": {"top": {"ionisation_energy": 8.0, "electron_affinity": 4.19}, "bottom": {"ionisation_energy": 7.99, "electron_affinity": 4.18}, "gap": 3.81}, "one-shot HSE06": {"top": {"ionisation_energy": 8.87, "electron_affinity": 3.66}, "bottom": {"ionisation_energy": 8.87, "electron_affinity": 3.65}, "gap": 5.21}, "HSE06": {"top": {"ionisation_energy": 8.9, "electron_affinity": 3.87}, "bottom": {"ionisation_energy": 8.9, "electron_affinity": 3.86}, "gap": 5.04}}, "the_crystal's_edges": {"r²SCAN+rVV10": {"top": {"ionisation_energy": 9.13, "electron_affinity": 4.14}, "bottom": {"ionisation_energy": 9.13, "electron_affinity": 4.14}, "gap": 4.99}, "one-shot HSE06": {"top": {"ionisation_energy": 9.89, "electron_affinity": 3.65}, "bottom": {"ionisation_energy": 9.88, "electron_affinity": 3.64}, "gap": 6.24}, "HSE06": {"top": {"ionisation_energy": 10.0, "electron_affinity": 3.85}, "bottom": {"ionisation_energy": 10.0, "electron_affinity": 3.85}, "gap": 6.15}}, "change_in_the_crystal's_ionisation_energy_from_the_bare_film_as_the_faces'_mean": {"r²SCAN+rVV10": 1.09, "one-shot HSE06": 1.09, "HSE06": 1.21, "methods_agree_on_the_sign": "yes"}, "a_triplet's_energy_over_this_state_in_r²SCAN+rVV10": "about 3.4. "}, "r²SCAN+rVV10_structure": {"about": "Coordinations are Hoppe's effective ones, with their weighted bond lengths. An anion's charge is Bader's, with its hydrogens'. A face's anions are those down to 1.2 Å under its outer layer of cations.", "space_group_within_0.05_A": "Pc", "its_cut_leaves_two_like_faces": true, "the_crystal": {"coordination": 6.8, "bond_A": 2.131, "bader_charge_e": 2.66, "anions": ["4 O on 3 cations at 2.10 Å, -1.32 e", "4 O on 4 cations at 2.17 Å, -1.34 e"]}, "layers_of_cations_from_the_top": {"coordination": [6.6, 6.5, 6.7, 6.7, 6.5, 6.6], "bond_A": [2.093, 2.119, 2.124, 2.124, 2.119, 2.093], "bader_charge_e": [2.59, 2.66, 2.66, 2.66, 2.66, 2.59]}, "spacings_between_them_A": [2.622, 2.627, 2.621, 2.627, 2.622], "their_changes_from_the_crystal's_percent": [0.4, 0.5, 0.3, 0.5, 0.4], "each_face's_anions_and_any_foreign_ones_inside": {"top": ["1 O on 3 cations at 2.07 Å, -1.30 e", "1 O on 4 cations at 2.21 Å, -1.35 e", "1 O of a peroxide on 1 cation at 2.01 Å, -0.48 e", "3 O of a peroxide on 2 cations at 2.12 Å, -0.69 e"], "bottom": ["1 O on 3 cations at 2.07 Å, -1.30 e", "1 O on 4 cations at 2.21 Å, -1.35 e", "1 O of a peroxide on 1 cation at 2.01 Å, -0.48 e", "3 O of a peroxide on 2 cations at 2.12 Å, -0.69 e"]}, "cell_A": [[5.015, 0.0, 0.0], [0.0, 5.038, 0.0], [0.0, 0.0, 30.9]], "fractional_positions": {"O": "0.1006 0.3753 0.7734; 0.5987 0.0690 0.7499; 0.3835 0.8634 0.7458; 0.9733 0.5305 0.7394; 0.9594 0.0756 0.6858; 0.4592 0.4928 0.6773; 0.4809 0.9955 0.6634; 0.9341 0.5953 0.6519; 0.0640 0.1023 0.6032; 0.5308 0.5040 0.5898; 0.5343 0.0042 0.5803; 0.0611 0.6047 0.5661; 0.9315 0.1072 0.5190; 0.4607 0.5048 0.5041; 0.4607 0.0048 0.4959; 0.9314 0.6072 0.4809; 0.0610 0.1046 0.4338; 0.5341 0.5041 0.4196; 0.5306 0.0039 0.4102; 0.0638 0.6023 0.3968; 0.9337 0.0952 0.3481; 0.4804 0.4954 0.3366; 0.4587 0.9927 0.3227; 0.9590 0.5755 0.3142; 0.9727 0.0301 0.2606; 0.3829 0.3629 0.2542; 0.5980 0.5686 0.2501; 0.0985 0.8738 0.2266", "Hf": "0.2601 0.2362 0.7181; 0.7238 0.7687 0.7064; 0.7359 0.2533 0.6322; 0.2585 0.7531 0.6226; 0.2646 0.2524 0.5476; 0.7313 0.7541 0.5372; 0.7312 0.2541 0.4628; 0.2645 0.7523 0.4524; 0.2582 0.2530 0.3774; 0.7356 0.7532 0.3678; 0.7233 0.2686 0.2936; 0.2596 0.7359 0.2818"}}, "notes_on_the_results": {"doubts": ["The bare film that its change counts from is only metastable, 0.06 J/m² over one that has left the phase, in r²SCAN+rVV10."]}, "run_times": ["a crystal's r²SCAN+rVV10 relaxation in VASP, with steps from PET-MAD (12 atoms): 430 s on 8 vCPUs (AMD EPYC).", "a search of the faces with the learned potential PET-MAD, 5 runs (36 to 40 atoms): 100 to 260 s each on 16 vCPUs (AMD EPYC, Intel Xeon).", "a film's r²SCAN+rVV10 relaxation in VASP, with steps from PET-MAD, 5 runs (36 to 40 atoms): 508 to 955 s each on 16 vCPUs (AMD EPYC).", "relaxations with the learned potential PET-MAD, 3 runs (36 to 40 atoms): 27 to 57 s each on 8 vCPUs (AMD EPYC, Intel Xeon).", "a film's single points in VASP, in r²SCAN+rVV10, r²SCAN, PBEsol and the LDA, with Bader's charges by critic2, 2 runs (36 to 40 atoms): 396 to 841 s each on 16 vCPUs (AMD EPYC, Intel Xeon).", "a film's r²SCAN+rVV10 single point in VASP, as a triplet (40 atoms): 1,157 s on 16 vCPUs (AMD EPYC).", "a film's one-shot HSE06 single point in VASP, after one in r²SCAN+rVV10, 2 runs (36 to 40 atoms): 257 to 398 s each on 16 vCPUs (AMD EPYC, Intel Xeon).", "a film's HSE06 single point in VASP, after one in r²SCAN+rVV10, 2 runs (36 to 40 atoms): 1,585 to 1,683 s each on 32 vCPUs (AMD EPYC, Intel Xeon).", "a crystal's single points in VASP, in r²SCAN+rVV10, r²SCAN, PBEsol and the LDA, with Bader's charges by critic2, 2 runs (12 atoms): 174 to 257 s each on 8 vCPUs (AMD EPYC).", "a crystal's one-shot HSE06 single point in VASP, after one in r²SCAN+rVV10, 3 runs (12 atoms): 95 to 135 s each on 8 vCPUs (AMD EPYC).", "a crystal's HSE06 single point in VASP, after one in r²SCAN+rVV10 (12 atoms): 544 s on 16 vCPUs (AMD EPYC).", "a crystal's HSE06 single point in VASP, after one in r²SCAN+rVV10, 2 runs (12 atoms): 583 to 599 s each on 32 vCPUs (AMD EPYC).", "a crystal's r²SCAN+rVV10 relaxation in VASP, with steps from PET-MAD (12 atoms): 473 s on 16 vCPUs (AMD EPYC).", "a crystal's single points in VASP, in r²SCAN+rVV10, r²SCAN, PBEsol and the LDA, with Bader's charges by critic2 (12 atoms): 176 s on 16 vCPUs (AMD EPYC).", "a molecule's r²SCAN+rVV10 relaxation in VASP, with steps from PET-MAD, and its single points in the other functionals (2 atoms): 832 s on 16 vCPUs (AMD EPYC)."]}